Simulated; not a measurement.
{"material": "amorphous B₀.₆Al₀.₄O₁.₅ on InP", "family": "amorphous insulators on silicon, germanium and other cubic channels", "design": {"channel": "InP", "host": "B", "guest": "Al", "share": 0.4, "nitrogen": 0}, "what": "one cell of amorphous B₀.₆Al₀.₄O₁.₅", "formula": "Al20B30O75", "method": "Quenched from the melt with the learned potential PET-MAD, which also gave the vibrations, and relaxed with its cell in r²SCAN (our DFT code). The gap with vibrations is from one snapshot, so its difference from the gap at rest is noisy. A gap is at Γ. It passes over one filled level for every 20 anions, and up to as many empty ones that are spread over fewer than ten atoms. The optical permittivity is from r²SCAN in VASP.", "check_against_measurements": {"summary": "This method failed its check, against internal photoemission from one group on 12 channels and photoemission from seven groups on silicon. Between channels, a change in the insulator's conduction edge over the channel's valence edge was 0.68 eV off (root mean square), where 0.5 was allowed and predicting no change gives 0.70. A change of insulator was 0.69 eV off for electrons, against 0.64, and 0.87 for holes, against 0.92. Without silica, both were about twice as far off as predicting no change. Against internal photoemission, the conduction edges of insulators other than silica lay 0.5 eV too low on silicon, on average, and 0.5 eV too high on germanium. Barriers for holes were 0.7 eV too high on average, and Al₂O₃'s and HfO₂'s on silicon 0.9 to 2.3 eV too high. Nine of the alloy channels weren't compared, SiGe among them. The channel's gap, which the barrier for electrons subtracts, is unchecked, as are the density, the permittivity and the bonds.", "properties": {}}, "caveats": ["By our own rule, a cell is partly crystallised if its cations' strongest Bragg peak is over half a perfect crystal's. Glassy ones have 0.15 to 0.4 of it, and some lie between.", "The hybrid's gaps of these glasses can miss those of real films by about 2 eV either way. Silica's is 9.9 eV against a measured 8.9 (Afanas'ev and Stesmans, 2000)."], "quench_ps": 14.1, "partly_crystallised": false, "density_g_cm3": 2.271, "optical_permittivity_zz": 2.313, "gap_ev": {"r2scan": 5.387, "hse06": 6.501, "dielectric_dependent_pbe0": 9.077, "dielectric_dependent_pbe0_with_vibrations": 8.819}, "cations": {"Al": {"anions_around": 4.35, "median_bond_angstrom": 1.786}, "B": {"anions_around": 2.967, "median_bond_angstrom": 1.366}}, "largest_force_left_ev_angstrom": 0.026, "structure_from_learned_potential": {"lattice_angstrom": [[11.59, 0.0, 0.0], [0.0, 11.59, 0.0], [0.0, 0.0, 11.59]], "sites_fractional": [["O", 0.6974, 0.8099, 0.1812], ["O", 0.6354, 0.0666, 0.5231], ["O", 0.3181, 0.2523, 0.3388], ["O", 0.5792, 0.1785, 0.9558], ["Al", 0.8674, 0.6257, 0.9972], ["O", 0.2326, 0.2554, 0.9964], ["Al", 0.3523, 0.2798, 0.4875], ["O", 0.6876, 0.287, 0.4597], ["Al", 0.1507, 0.845, 0.803], ["O", 0.3938, 0.8819, 0.4054], ["O", 0.9393, 0.3558, 0.8591], ["O", 0.1331, 0.0112, 0.5722], ["B", 0.0496, 0.9346, 0.5862], ["O", 0.0198, 0.1422, 0.9397], ["Al", 0.7208, 0.4389, 0.1596], ["O", 0.8552, 0.1594, 0.7406], ["Al", 0.9704, 0.2245, 0.8053], ["Al", 0.2359, 0.5752, 0.108], ["Al", 0.7383, 0.867, 0.0527], ["Al", 0.4023, 0.1325, 0.2651], ["B", 0.0785, 0.6372, 0.7068], ["B", 0.6428, 0.0879, 0.637], ["B", 0.9182, 0.8717, 0.7524], ["B", 0.2121, 0.1918, 0.3422], ["O", 0.7156, 0.015, 0.7006], ["Al", 0.0901, 0.0161, 0.2615], ["B", 0.6436, 0.2687, 0.9847], ["O", 0.8046, 0.6492, 0.4963], ["Al", 0.9375, 0.5933, 0.5206], ["O", 0.2108, 0.584, 0.5263], ["O", 0.6179, 0.431, 0.5965], ["B", 0.0974, 0.7303, 0.0048], ["O", 0.9268, 0.4472, 0.4606], ["O", 0.8425, 0.9718, 0.0818], ["B", 0.6316, 0.7534, 0.2543], ["O", 0.2023, 0.041, 0.9269], ["B", 0.9676, 0.3429, 0.5137], ["Al", 0.5038, 0.1525, 0.8244], ["O", 0.3659, 0.0953, 0.129], ["O", 0.8198, 0.4897, 0.0554], ["O", 0.7207, 0.1026, 0.1836], ["O", 0.116, 0.2448, 0.3803], ["B", 0.1663, 0.6786, 0.4761], ["B", 0.4222, 0.6785, 0.2338], ["O", 0.5902, 0.5136, 0.1607], ["O", 0.0974, 0.0872, 0.1202], ["O", 0.9319, 0.2457, 0.4596], ["O", 0.2231, 0.0811, 0.3084], ["O", 0.7865, 0.4429, 0.2957], ["O", 0.4703, 0.4574, 0.0047], ["O", 0.4138, 0.5644, 0.5795], ["Al", 0.2435, 0.1166, 0.0517], ["B", 0.0886, 0.4333, 0.2101], ["O", 0.0372, 0.3448, 0.6074], ["O", 0.3966, 0.5862, 0.1531], ["O", 0.2857, 0.4067, 0.5395], ["O", 0.1175, 0.344, 0.1364], ["O", 0.2551, 0.2017, 0.5744], ["O", 0.2373, 0.4594, 0.0136], ["B", 0.8218, 0.076, 0.1236], ["O", 0.8168, 0.5696, 0.8546], ["B", 0.4603, 0.4346, 0.8883], ["B", 0.3119, 0.5254, 0.5492], ["B", 0.6467, 0.191, 0.1872], ["O", 0.1587, 0.6962, 0.7496], ["B", 0.0078, 0.1881, 0.3901], ["O", 0.1102, 0.143, 0.7672], ["O", 0.9826, 0.0926, 0.3339], ["Al", 0.237, 0.0748, 0.6651], ["O", 0.5789, 0.1669, 0.6958], ["O", 0.8786, 0.9674, 0.8077], ["O", 0.4991, 0.9823, 0.8181], ["O", 0.383, 0.9989, 0.5822], ["O", 0.083, 0.8222, 0.931], ["O", 0.3485, 0.1604, 0.7783], ["O", 0.4977, 0.288, 0.4958], ["B", 0.4917, 0.5179, 0.1019], ["O", 0.4864, 0.5098, 0.8067], ["Al", 0.9907, 0.8143, 0.3799], ["B", 0.1974, 0.3557, 0.0458], ["B", 0.3229, 0.7892, 0.3932], ["B", 0.3291, 0.2779, 0.8039], ["O", 0.4443, 0.076, 0.4027], ["O", 0.5575, 0.1899, 0.2676], ["O", 0.779, 0.7463, 0.9673], ["Al", 0.588, 0.1719, 0.4288], ["B", 0.588, 0.9182, 0.8702], ["O", 0.8628, 0.7571, 0.3333], ["Al", 0.7533, 0.7041, 0.8141], ["O", 0.63, 0.6552, 0.7056], ["O", 0.6324, 0.9387, 0.9711], ["Al", 0.8191, 0.4258, 0.9061], ["O", 0.078, 0.8728, 0.2769], ["O", 0.2425, 0.3444, 0.7654], ["O", 0.034, 0.8883, 0.7064], ["Al", 0.5358, 0.5326, 0.666], ["B", 0.5679, 0.7538, 0.7247], ["O", 0.6923, 0.3468, 0.916], ["Al", 0.184, 0.327, 0.63], ["O", 0.2279, 0.778, 0.4617], ["O", 0.2628, 0.9292, 0.7474], ["B", 0.8941, 0.4337, 0.3329], ["O", 0.8657, 0.7717, 0.7389], ["O", 0.05, 0.6784, 0.4506], ["B", 0.8155, 0.051, 0.749], ["O", 0.517, 0.7387, 0.222], ["B", 0.0049, 0.1304, 0.0592], ["O", 0.9771, 0.8903, 0.5099], ["O", 0.0002, 0.5784, 0.6593], ["O", 0.9857, 0.4158, 0.2668], ["B", 0.6093, 0.3444, 0.522], ["O", 0.0068, 0.6573, 0.0287], ["O", 0.2043, 0.7064, 0.0475], ["B", 0.7787, 0.7066, 0.3961], ["Al", 0.407, 0.9174, 0.7091], ["O", 0.626, 0.8167, 0.8099], ["O", 0.9026, 0.1627, 0.1061], ["O", 0.4287, 0.32, 0.8573], ["B", 0.4053, 0.9831, 0.4665], ["O", 0.6652, 0.2885, 0.1126], ["O", 0.153, 0.5281, 0.2254], ["O", 0.6652, 0.7084, 0.3583], ["O", 0.4679, 0.7852, 0.6802], ["O", 0.3373, 0.7029, 0.3115], ["B", 0.1209, 0.1038, 0.8789]]}, "structure_after_r2scan": {"lattice_angstrom": [[11.609, -0.48, -0.226], [-0.48, 11.856, -0.279], [-0.226, -0.279, 10.994]], "sites_fractional": [["O", 0.6971, 0.844, 0.2339], ["O", 0.6273, 0.0642, 0.5014], ["O", 0.3105, 0.2359, 0.3201], ["O", 0.6019, 0.1753, 0.9609], ["Al", 0.8705, 0.6503, 0.0171], ["O", 0.2323, 0.2451, 0.991], ["Al", 0.3427, 0.2809, 0.4779], ["O", 0.6802, 0.2885, 0.4548], ["Al", 0.1598, 0.8803, 0.8304], ["O", 0.4049, 0.8712, 0.3928], ["O", 0.9283, 0.3893, 0.8473], ["O", 0.1393, 0.9993, 0.5794], ["B", 0.0539, 0.9207, 0.5917], ["O", 0.004, 0.1756, 0.9201], ["Al", 0.7253, 0.4528, 0.1674], ["O", 0.8454, 0.1812, 0.7102], ["Al", 0.959, 0.2738, 0.764], ["Al", 0.2361, 0.5605, 0.1106], ["Al", 0.736, 0.8781, 0.0912], ["Al", 0.3902, 0.1232, 0.2399], ["B", 0.0856, 0.6562, 0.7382], ["B", 0.6409, 0.0825, 0.6233], ["B", 0.9195, 0.892, 0.7506], ["B", 0.1998, 0.1761, 0.3245], ["O", 0.7162, 0.016, 0.6854], ["Al", 0.0529, 0.0042, 0.234], ["B", 0.6574, 0.2759, 0.9906], ["O", 0.8121, 0.6401, 0.5153], ["Al", 0.9455, 0.5931, 0.5335], ["O", 0.2068, 0.5742, 0.532], ["O", 0.618, 0.4387, 0.5906], ["B", 0.122, 0.7457, 0.0289], ["O", 0.9423, 0.4475, 0.4661], ["O", 0.8471, 0.9863, 0.1164], ["B", 0.6342, 0.7611, 0.2823], ["O", 0.1524, 0.0484, 0.8758], ["B", 0.9717, 0.3445, 0.5135], ["Al", 0.5156, 0.1457, 0.8265], ["O", 0.3424, 0.0751, 0.0981], ["O", 0.8258, 0.5119, 0.0677], ["O", 0.7225, 0.1203, 0.1976], ["O", 0.1142, 0.2339, 0.3725], ["B", 0.1731, 0.6683, 0.4819], ["B", 0.4324, 0.663, 0.2405], ["O", 0.5956, 0.5154, 0.1714], ["O", 0.0707, 0.0837, 0.0926], ["O", 0.9326, 0.2494, 0.4477], ["O", 0.1952, 0.0678, 0.2861], ["O", 0.7934, 0.4545, 0.3098], ["O", 0.4676, 0.4334, 0.0141], ["O", 0.4065, 0.5476, 0.587], ["Al", 0.2162, 0.1027, 0.0252], ["B", 0.0817, 0.4149, 0.2051], ["O", 0.0349, 0.3448, 0.6209], ["O", 0.4011, 0.5686, 0.157], ["O", 0.2651, 0.3931, 0.5331], ["O", 0.1088, 0.3275, 0.1263], ["O", 0.2604, 0.1873, 0.5661], ["O", 0.2292, 0.4466, 0.0061], ["B", 0.8224, 0.0936, 0.1397], ["O", 0.8093, 0.5926, 0.8647], ["B", 0.4814, 0.4177, 0.8921], ["B", 0.2995, 0.5094, 0.5524], ["B", 0.6476, 0.1996, 0.1881], ["O", 0.1671, 0.7213, 0.7844], ["B", 0.0007, 0.1841, 0.3783], ["O", 0.0902, 0.1936, 0.742], ["O", 0.9637, 0.087, 0.3209], ["Al", 0.2688, 0.0585, 0.6494], ["O", 0.5792, 0.1549, 0.6879], ["O", 0.905, 0.0047, 0.766], ["O", 0.5096, 0.9805, 0.8264], ["O", 0.3913, 0.9911, 0.5739], ["O", 0.1367, 0.8513, 0.9797], ["O", 0.3558, 0.1459, 0.776], ["O", 0.49, 0.2857, 0.4893], ["B", 0.4939, 0.5057, 0.1109], ["O", 0.5066, 0.499, 0.8178], ["Al", 0.9876, 0.7938, 0.3713], ["B", 0.1932, 0.342, 0.038], ["B", 0.3361, 0.7735, 0.3972], ["B", 0.3523, 0.264, 0.7973], ["O", 0.4311, 0.0685, 0.3828], ["O", 0.5461, 0.1882, 0.2504], ["O", 0.7735, 0.7578, 0.0021], ["Al", 0.575, 0.1712, 0.4197], ["B", 0.5887, 0.9194, 0.89], ["O", 0.863, 0.71, 0.3251], ["Al", 0.7445, 0.7188, 0.8342], ["O", 0.6246, 0.6615, 0.7094], ["O", 0.6326, 0.9413, 0.0004], ["Al", 0.816, 0.4513, 0.9074], ["O", 0.0491, 0.864, 0.2566], ["O", 0.2774, 0.3346, 0.7616], ["O", 0.0375, 0.8794, 0.7167], ["Al", 0.536, 0.5292, 0.6684], ["B", 0.5661, 0.756, 0.7246], ["O", 0.6923, 0.3596, 0.9208], ["Al", 0.1789, 0.292, 0.6421], ["O", 0.2432, 0.7655, 0.4685], ["O", 0.28, 0.9281, 0.7495], ["B", 0.9001, 0.432, 0.3351], ["O", 0.849, 0.8029, 0.7654], ["O", 0.0565, 0.6732, 0.4536], ["B", 0.8207, 0.0697, 0.7202], ["O", 0.527, 0.7283, 0.2253], ["B", 0.9894, 0.1481, 0.0398], ["O", 0.9771, 0.8729, 0.5082], ["O", 0.005, 0.5937, 0.6827], ["O", 0.9764, 0.396, 0.2576], ["B", 0.605, 0.3471, 0.516], ["O", 0.0141, 0.6879, 0.0257], ["O", 0.2165, 0.6954, 0.0716], ["B", 0.7807, 0.6844, 0.4076], ["Al", 0.4165, 0.909, 0.7053], ["O", 0.6185, 0.8178, 0.8276], ["O", 0.8925, 0.1793, 0.0936], ["O", 0.4601, 0.302, 0.8499], ["B", 0.4102, 0.9758, 0.4504], ["O", 0.6766, 0.2996, 0.1229], ["O", 0.1504, 0.5109, 0.2277], ["O", 0.6663, 0.7026, 0.3815], ["O", 0.474, 0.7857, 0.6638], ["O", 0.3516, 0.6793, 0.3241], ["B", 0.0859, 0.1327, 0.8441]]}, "run_times": ["r²SCAN and HSE06 on the channel's crystal in our DFT code (8 atoms): 28 s on 16 vCPUs (AMD EPYC).", "melt, quench and vibrations of the glass with PET-MAD, 6 runs (125 atoms): 2,730 to 4,845 s each on 4 vCPUs (AMD EPYC).", "r²SCAN relaxation of the glass in our DFT code, 6 runs (125 atoms): 120 to 436 s each on 16 vCPUs (AMD EPYC, Intel Xeon).", "levels of the glass in our DFT code, once with HSE06 and twice with dielectric-dependent PBE0, 6 runs (125 atoms): 251 to 324 s each on 16 vCPUs (AMD EPYC, Intel Xeon).", "melt and quench of the insulator on the channel with PET-MAD, 10 runs (275 atoms): 1,328 to 2,486 s each on 16 vCPUs (AMD EPYC).", "r²SCAN relaxation of the stack in our DFT code, 10 runs (275 atoms): 223 to 358 s each on 16 vCPUs (AMD EPYC, Intel Xeon)."]}